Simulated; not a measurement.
{"formula": "VMnCo2", "space_group": "Fm-3m", "property": "magnetic ground state among collinear orders", "method": {"name": "r²SCAN", "program": "dft", "known_error": "On metals of V to Ni other than oxides and halides in our tests, it told rightly whether a magnet has a net moment or is an antiferromagnet in 82 of 96, made strong magnets' net moments 14% too large on average, and gave moments to 13 of 22 that have no magnetic order. Its competing phases and elements may have used any of our builds. Put on one zero, their energies agreed within 0.13 meV per atom in nine of ten, but about one magnetic run in fifty ended in another state."}, "notes": ["The moments are spins alone, and a site's is that within a sphere whose radius is about 0.4 of its atom's shortest bond.", "The polarisation is averaged over about 0.1 eV.", "Moments that are too large can reverse the polarisation's sign, as they do in iron.", "In our tests r²SCAN made most magnetic metals' net moments too large, a few by over half. A weak moment can be several times too large, and even a large one may not be real."], "caution": "Some of these results are doubtful; see the notes after them.", "structure": {"cell": {"a": 5.748}, "sites": [["V", "4a", 0, 0, 0], ["Mn", "4b", 0.5, 0.5, 0.5], ["Co", "8c", 0.25, 0.25, 0.25]], "relaxed_in": "r²SCAN", "starting_structure": "a calculated one from the Alexandria database"}, "values": {"magnetic_order": "ferromagnetic", "kind_of_order_is_decided_in_this_method": true, "net_moment_μB_per_formula_unit": 5.92, "magnetisation_T": 1.45, "site_moments_μB": {"V": -0.23, "Mn": 3.36, "Co": 1.51}, "spin_polarisation_at_fermi_level_percent": 74, "list_of_orders": [{"order": "parallel spins", "energy_meV_per_magnetic_atom": 0}, {"order": "spins opposed in 1/4 of the Co–Mn pairs at 2.49 Å and 1/3 of the Co–Co pairs at 2.87 Å", "energy_meV_per_magnetic_atom": 106}, {"order": "spins opposed in 1/4 of the Co–Mn pairs at 2.49 Å and half of the Co–Co pairs at 2.87 Å", "energy_meV_per_magnetic_atom": 111}]}, "ground_state": {"method": "r²SCAN", "program": "dft", "energy_above_hull_meV_per_atom": 0}, "notes_on_the_results": {"notes": ["By their coarse meshes of k-points, the list's energies can be several meV off.", "This is the lowest state found from eight collinear starts. The list's distances and energies, per Mn or Co atom, are from rougher runs with fewer k-points, on the structure relaxed from parallel spins. With the two compared states relaxed and with the full k-points, the best other state (spins opposed in 1/4 of the Co–Mn pairs at 2.49 Å and half of Co–Co at 2.87 Å) lies 110 meV per Mn or Co atom higher. The list leaves out further states, from +196 up."]}}